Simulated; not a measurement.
{"formula": "K3Mn2Br2F5", "space_group": "I4/mmm", "property": "effective masses", "method": {"name": "r²SCAN+U without spin–orbit coupling or phonons, as the bare bands' conductivity masses, averaged over each edge's carriers at 300 K", "program": "The DFT code and BoltzTraP2 26.3.1"}, "notes": ["A carrier's mass is the harmonic mean over directions.", "The distance to the next band is the least at one k-point, among the states within 0.1 eV of the edge.", "The masses are averaged over magnetic domains.", "The moments are held in their order, which a real crystal may have lost at 300 K. Another order, even of nearly the same energy, can halve or double a heavy mass.", "These masses can depend strongly on the U, and with the same U two codes differed by a quarter in one of our tests. Real carriers in such a crystal may hop as small polarons, which are left out.", "The remaining notes are on the crystal's structure and ground state.", "In our tests on five chlorides and bromides, the gap in r²SCAN with a U was up to 1.5 eV too narrow. We have tested no fluoride, whose gap may be several eV too narrow.", "r²SCAN+U can choose the wrong magnetic order, or give one to a crystal that really has none."], "caution": "Some of these results are doubtful; see the notes after them.", "values": {"electron_mass_mₑ": 0.48, "electron_masses_by_direction_mₑ": {"in the ab plane": 0.5, "along c": 0.43}, "electron_density_of_states_mass_mₑ": 0.47, "effective_density_of_conduction_states_at_300_K_per_cm3": 8.1e+18, "distance_to_the_next_conduction_band_of_its_spin_eV": 0.83, "hole_mass_mₑ": 8.1, "hole_masses_by_direction_mₑ": {"in the ab plane": 9.9, "along c": 6.0}, "hole_density_of_states_mass_mₑ": 9.5, "effective_density_of_valence_states_at_300_K_per_cm3": 7.3e+20, "distance_to_the_next_valence_band_of_its_spin_eV": 0.0}, "structure": {"cell": {"a": 4.321, "c": 24.413}, "sites": [["K", "2a", 0, 0, 0], ["K", "4e", 0, 0, 0.1617], ["Mn", "4e", 0, 0, 0.4152], ["Br", "4e", 0, 0, 0.3062], ["F", "2b", 0, 0, 0.5], ["F", "8g", 0, 0.5, 0.0816]], "relaxed_in": "r²SCAN+U (U = 1.7 eV on Mn)", "starting_structure": "a calculated one from the Alexandria database"}, "ground_state": {"method": "r²SCAN+U", "program": "dft", "energy_above_hull_meV_per_atom": 20, "magnetic_order": "antiferromagnetic"}, "notes_on_the_results": {"notes": ["The magnetic cell is twice as large as the crystal's primitive cell. That folds the bands, so the next band can be the same one, brought from another wavevector."], "on_the_method": {"known_error": "We have no test on magnets or on bands as narrow as its holes', whose masses depend strongly on the functional and the U, and whose real carriers often hop as small polarons."}}, "run_times": {"this_property": ["r²SCAN+U single point with band energies, 7 runs (24 atoms, 100 k-points, spin-polarised): from 18 s (bands at 5 k-points) to 2.3 min (bands at 320 k-points) on 16 vCPUs, summing to 6.3 min.", "BoltzTraP2, band interpolation and Boltzmann transport (24 atoms, 10 bands, 347 irreducible k-points): 8 s on 4 vCPUs (Intel Xeon).", "Together these used 1.7 vCPU-hours."]}}